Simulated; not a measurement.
{"formula": "V6GaAl5", "space_group": "Immm", "property": "relaxed structure and formation energy", "method": {"name": "r²SCAN", "program": "dft", "known_error": "On magnetic metals in our tests, it missed measured formation enthalpies by 0.08 eV per atom and volumes by 2% on average. Its competing phases and elements may have used any of our builds. Put on one zero, their energies agreed within 0.13 meV per atom in nine of ten, but about one magnetic run in fifty ended in another state."}, "notes": ["A learned potential took the relaxation's first steps, and DFT finished it. No distortion of lower symmetry was looked for, except any that an order of spins or orbitals brings, so the crystal may be unstable against one.", "In our tests the cohesive energies of 22 transition metals missed by 0.4 eV per atom on average, and a compound carries its elements' errors in proportion.", "The states at the Fermi level are averaged over about 0.1 eV.", "A label such as V1 counts that element's sites, in the structure's order.", "The formation energy is relative to bcc V, α-Ga and fcc Al.", "Our list of phases has no other structure of this formula, so none was compared.", "r²SCAN can give a metal moments that are too large, or that the real one lacks, and can choose the wrong order.", "r²SCAN's large moments on V made several metals' volumes over 5% too large in our tests."], "structure": {"cell": {"a": 4.097, "b": 8.102, "c": 10.456}, "sites": [["V", "4g", 0, 0.2492, 0], ["V", "8l", 0, 0.2507, 0.333], ["Ga", "2b", 0, 0.5, 0.5], ["Al", "2c", 0.5, 0.5, 0], ["Al", "4i", 0, 0, 0.168], ["Al", "4j", 0.5, 0, 0.335]], "relaxed_in": "r²SCAN", "before_relaxation": {"source": "a calculated one from the Alexandria database", "space_group": "Immm", "cell": {"a": 3.954, "b": 8.111, "c": 10.601}, "sites": [["V", "4g", 0, 0.2501, 0], ["V", "8l", 0, 0.2501, 0.3327], ["Ga", "2b", 0, 0.5, 0.5], ["Al", "2c", 0.5, 0.5, 0], ["Al", "4i", 0, 0, 0.1673], ["Al", "4j", 0.5, 0, 0.3342]]}}, "values": {"formation_energy_eV_per_atom": -0.308, "energy_above_hull_meV_per_atom": 35, "cohesive_energy_eV_per_atom": 4.38, "band_gap_eV": 0.0, "states_at_fermi_level_per_eV_per_atom": 0.36, "unenhanced_sommerfeld_coefficient_mJ_per_K2_per_mol_of_atoms": 0.84, "density_g_per_cm3": 4.88, "volume_Å3_per_atom": 14.46, "magnetic_order": "antiferromagnetic", "kind_of_order_is_decided_in_this_method": true, "net_moment_μB_per_formula_unit": 0.0, "dimensions_of_bonding": 3, "is_polar": false, "nearest_neighbours_Å": {"V–Al": 2.67, "V–Ga": 2.67, "Al–Al": 2.68}, "neighbours": {"V1": "6 Al (2 at 2.67, 2 at 2.68 and 2 at 2.89 Å), 4 V at 2.69 Å and 2 Ga at 2.88 Å [cuboctahedron]", "V2": "7 Al (1 at 2.67, 2 at 2.68 and 4 at 2.88 Å), 1 Ga at 2.67 Å and 4 V at 2.69 Å [cuboctahedron]", "Ga": "8 V (4 at 2.67 and 4 at 2.88 Å) and 4 Al at 2.70 Å [cuboctahedron]", "Al1": "4 Al at 2.68 Å and 8 V (4 at 2.68 and 4 at 2.89 Å) [cuboctahedron]", "Al2": "8 V (2 at 2.67, 2 at 2.68 and 4 at 2.88 Å), 2 Al at 2.69 Å and 2 Ga at 2.70 Å [cuboctahedron]", "Al3": "8 V (2 at 2.67, 2 at 2.68 and 4 at 2.88 Å) and 4 Al (2 at 2.68 and 2 at 2.69 Å) [cuboctahedron]"}, "lowest_mixture_of_other_formulas": [{"formula": "VAl", "space_group": "P2_1/m", "share_of_atoms": 0.833, "formation_energy_eV_per_atom": -0.351, "structure_is_from": "OQMD"}, {"formula": "VGa", "space_group": "P4/mmm", "share_of_atoms": 0.167, "formation_energy_eV_per_atom": -0.301, "structure_is_by_analogy": true}], "energy_above_that_mixture_meV_per_atom": 35}, "notes_on_the_results": {"notes": ["The hull is built from a list of measured and predicted phases of these elements, in the same method. Most of those were relaxed by a learned potential and then loosely by DFT, which in a few left the potential's cell as it was. Where a further search of such a phase's structure and magnetic order ended lower and lowers the hull, that result counts."]}, "run_times": {"relaxation_and_ground_state": ["The learned potential PET-OMat, first guess at the structure, which DFT may not use (12 atoms): 9 s on 4 vCPUs (AMD EPYC).", "r²SCAN single point, 4 runs (12 atoms): from 11 s (288 k-points, light settings) to 14 s (48 k-points, spin-polarised) on 4 vCPUs (AMD EPYC), summing to 51 s.", "r²SCAN single point, 45 runs: from 6 s (12 atoms, 288 k-points, spin-polarised, light settings) to 26 s (24 atoms, 288 k-points, spin-polarised) on 16 vCPUs (AMD EPYC), summing to 11 min.", "r²SCAN relaxation, 6 runs: from 10 s (12 atoms, 288 k-points, 4 steps) to 59 s (12 atoms, 288 k-points, spin-polarised, 13 steps) on 16 vCPUs (AMD EPYC), summing to 2.5 min.", "r²SCAN single point with band energies (12 atoms, 540 k-points, bands at 192 k-points, spin-polarised): 35 s on 16 vCPUs (AMD EPYC).", "Together these used 3.9 vCPU-hours."]}}